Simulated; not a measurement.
{"formula": "Ni2Pt8Ga", "space_group": "C2/m", "property": "magnetic ground state among collinear orders", "method": {"name": "r²SCAN", "program": "dft", "known_error": "On metals of V to Ni other than oxides and halides in our tests, it told rightly whether a magnet has a net moment or is an antiferromagnet in 82 of 96, made strong magnets' net moments 14% too large on average, and gave moments to 13 of 22 that have no magnetic order. Its competing phases and elements may have used any of our builds. Put on one zero, their energies agreed within 0.13 meV per atom in nine of ten, but about one magnetic run in fifty ended in another state."}, "notes": ["The moments are spins alone, and a site's is that within a sphere whose radius is about 0.4 of its atom's shortest bond.", "A label such as Pt1 counts that element's sites, in the structure's order.", "The values with spin–orbit coupling rest on a further run, with no atom moved and the spins started along c. All the others leave it out.", "Moments that are too large can reverse the polarisation's sign, as they do in iron.", "In our tests r²SCAN made most magnetic metals' net moments too large, a few by over half. A weak moment can be several times too large, and even a large one may not be real."], "caution": "Some of these results are doubtful; see the notes after them.", "structure": {"cell": {"a": 13.829, "b": 3.924, "c": 6.104, "beta": 105.78}, "sites": [["Ni", "4i", 0.2751, 0, 0.3613], ["Pt", "4i", 0.0973, 0, 0.4566], ["Pt", "4i", 0.18, 0, 0.9235], ["Pt", "4i", 0.355, 0, 0.7974], ["Pt", "4i", 0.4547, 0, 0.2685], ["Ga", "2a", 0, 0, 0]], "relaxed_in": "r²SCAN", "starting_structure": "a calculated one from the Alexandria database"}, "values": {"magnetic_order": "ferromagnetic", "kind_of_order_is_decided_in_this_method": true, "net_moment_μB_per_formula_unit": 3.53, "magnetisation_T": 0.26, "site_moments_μB": {"Ni": 1.05, "Pt1": 0.23, "Pt2": 0.17, "Pt3": 0.27, "Pt4": 0.15}, "spin_polarisation_at_fermi_level_percent": -22, "with_spin_orbit": {"sizes_of_spin_moments_μB": {"Ni": 1.01, "Pt": {"from": 0.12, "to": 0.24}}, "net_spin_moment_μB_per_formula_unit": 3.25}, "without_it_on_the_same_k_points": {"sizes_of_spin_moments_μB": {"Ni": 1.05, "Pt": {"from": 0.15, "to": 0.27}}, "net_spin_moment_μB_per_formula_unit": 3.54}, "list_of_orders": [{"order": "parallel spins", "energy_meV_per_magnetic_atom": 0}, {"order": "spins opposed in none of the Ni–Ni pairs at 2.80 Å, none at 4.70 Å and half at 5.99 Å", "energy_meV_per_magnetic_atom": 11.9}, {"order": "spins opposed in none of the Ni–Ni pairs at 2.80 Å, none at 4.70 Å and all at 5.99 Å", "energy_meV_per_magnetic_atom": 25}, {"order": "spins opposed in none of the Ni–Ni pairs at 2.80 Å, all at 4.70 Å and none at 5.99 Å", "energy_meV_per_magnetic_atom": 36}, {"order": "spins opposed in all of the Ni–Ni pairs at 2.80 Å, none at 4.70 Å and none at 5.99 Å", "energy_meV_per_magnetic_atom": 43}]}, "ground_state": {"method": "r²SCAN", "program": "dft", "energy_above_hull_meV_per_atom": 54}, "notes_on_the_results": {"notes": ["By their coarse meshes of k-points, the list's energies can be several meV off.", "The polarisation is averaged over about 0.1 eV, and is negative since it favours the minority spin.", "This is the lowest state found from 14 collinear starts. The list's distances and energies, per Ni, are from rougher runs with fewer k-points, on the structure relaxed from parallel spins. With the two compared states relaxed and with the full k-points, the best other state of short period (spins opposed in none of the pairs at 2.80 Å, none at 4.70 Å and all at 5.99 Å) lies 25 meV per Ni higher. An order that turns over less often, as with two layers up and two down, or unevenly, as with one spin in four, lies closer to parallel spins, at +13.0 meV per Ni with the full k-points, but isn't counted as the best other state. The list leaves out further states, from +44 up."]}}